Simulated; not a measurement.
{"formula": "CHF2KO4S2", "space_group": "P2_1/c", "property": "dielectric response", "method": {"name": "r²SCAN perturbation theory for the field, and r²SCAN+rVV10 finite displacements for the vibrations, at 0 K", "program": "dft"}, "notes": ["Harmonic stretches of bonds to H lie several per cent above the real ones.", "Any group that turns in the real crystal, and would add to the static permittivity, is held here in one orientation.", "The indices and the reflectance, at normal incidence, hold well below the gap and above the vibrations, and the polarisability is by Clausius and Mossotti's relation. A single permittivity is a mean over directions, and the single index and the reflectance follow from the mean electronic permittivity. The principal indices are listed lowest first, and the birefringence is their spread.", "Tensors have x along a and y in the plane of a and b, and a Born tensor is that of the atom at its site's listed position, with a row for each direction of the field. An element's sites are numbered in the structure's order.", "The listed frequencies are harmonic, at Γ and transverse, with each degenerate set given once. Stability away from Γ wasn't calculated.", "The remaining notes are on the crystal's structure and ground state.", "The gap in r²SCAN+rVV10 is typically 20 to 30% too narrow, by our tests."], "caution": "The crystal's structure or ground state is in some doubt; see the notes after the results.", "values": {"static_permittivity": 4.52, "electronic_permittivity": 2.35, "ionic_permittivity": 2.18, "refractive_index": 1.53, "principal_refractive_indices": [1.469, 1.519, 1.604], "birefringence": 0.134, "reflectance_below_the_gap": 0.044, "electronic_polarisability_Å3_per_formula_unit": 11.0, "static_permittivity_tensor": [[4.36, 0, -0.14], [0, 4.41, 0], [-0.14, 0, 4.8]], "electronic_permittivity_tensor": [[2.34, 0, -0.08], [0, 2.16, 0], [-0.08, 0, 2.54]], "born_charges_e": [{"site": "K", "mean": 1.3, "tensor": [[1.35, -0.07, -0.02], [-0.03, 1.31, 0.06], [0, -0.04, 1.25]]}, {"site": "H", "mean": 0.23, "tensor": [[0.43, -0.04, 0.13], [0.01, 0.27, -0.07], [0.09, -0.09, -0.01]]}, {"site": "C", "mean": -1.2, "tensor": [[-0.99, -0.05, 0.29], [-0.12, -0.78, 0.12], [0.27, 0.14, -1.82]]}, {"site": "S1", "mean": 3.2, "tensor": [[3.06, 0.17, -0.24], [0.25, 2.97, -0.2], [-0.84, -0.43, 3.57]]}, {"site": "S2", "mean": 3.15, "tensor": [[2.7, -0.06, -0.34], [-0.04, 2.84, 0], [0.32, 0.22, 3.91]]}, {"site": "O1", "mean": -1.19, "tensor": [[-1.82, -0.24, -0.09], [-0.3, -0.84, -0.07], [0.19, -0.01, -0.9]]}, {"site": "O2", "mean": -1.12, "tensor": [[-1.39, 0.31, -0.19], [0.41, -0.89, 0.15], [-0.4, 0.14, -1.07]]}, {"site": "O3", "mean": -1.18, "tensor": [[-0.93, -0.06, -0.18], [-0.1, -0.74, -0.1], [-0.27, -0.02, -1.85]]}, {"site": "O4", "mean": -1.22, "tensor": [[-1.38, -0.24, 0.48], [-0.31, -0.86, 0.26], [0.54, 0.19, -1.41]]}, {"site": "F1", "mean": -1.03, "tensor": [[-0.58, 0.37, 0.11], [0.28, -1.84, -0.1], [0.24, -0.43, -0.67]]}, {"site": "F2", "mean": -0.96, "tensor": [[-0.44, 0.01, 0.04], [-0.09, -1.44, -0.45], [-0.13, -0.75, -1.0]]}], "infrared_active_frequencies_cm-1": [41, 49, 53, 62, 68, 72, 79, 80, 84, 97, 105, 112, 114, 117, 119, 129, 137, 141, 150, 183, 185, 263, 265, 307, 307, 332, 335, 402, 406, 435, 435, 453, 454, 493, 501, 525, 531, 552, 553, 615, 616, 622, 625, 670, 675, 718, 782, 870, 880, 1011, 1014, 1142, 1155, 1203, 1212, 1265, 1267, 1346, 1352, 1357, 1363, 3184, 3184], "permittivity_that_each_adds": [0.02, 0.03, 0.0, 0.0, 0.01, 0.01, 0.01, 0.02, 0.01, 0.05, 0.06, 0.14, 0.04, 0.05, 0.33, 0.3, 0.07, 0.04, 0.28, 0.02, 0.0, 0.01, 0.0, 0.0, 0.0, 0.0, 0.0, 0.01, 0.01, 0.0, 0.02, 0.01, 0.0, 0.01, 0.0, 0.02, 0.0, 0.14, 0.0, 0.01, 0.01, 0.01, 0.0, 0.05, 0.04, 0.12, 0.01, 0.01, 0.01, 0.03, 0.0, 0.04, 0.0, 0.01, 0.0, 0.01, 0.0, 0.01, 0.0, 0.0, 0.05, 0.0, 0.0], "other_optical_frequencies_cm-1": [37, 48, 58, 66, 69, 72, 75, 77, 83, 85, 89, 104, 107, 112, 114, 118, 123, 129, 132, 144, 146, 160, 183, 185, 266, 268, 306, 306, 333, 336, 406, 407, 436, 436, 455, 456, 493, 502, 525, 527, 559, 561, 611, 613, 620, 620, 668, 672, 752, 755, 872, 873, 1009, 1013, 1140, 1153, 1203, 1207, 1267, 1270, 1348, 1353, 1360, 1364, 3183, 3183], "highest_polar_longitudinal_frequency_cm-1": 3189}, "structure": {"cell": {"a": 5.441, "b": 14.097, "c": 7.778, "beta": 95.03}, "sites": [["K", "4e", 0.2361, 0.2037, 0.356], ["H", "4e", 0.4331, 0.0989, 0.7619], ["C", "4e", 0.377, 0.6204, 0.7079], ["S", "4e", 0.1921, 0.5992, 0.8607], ["S", "4e", 0.2866, 0.6292, 0.4994], ["O", "4e", 0.0539, 0.1355, 0.6747], ["O", "4e", 0.0467, 0.6705, 0.4631], ["O", "4e", 0.3188, 0.6145, 0.028], ["O", "4e", 0.4901, 0.664, 0.4119], ["F", "4e", 0.1467, 0.0143, 0.3587], ["F", "4e", 0.2476, 0.5238, 0.4264]], "relaxed_in": "r²SCAN+rVV10", "starting_structure": "a measured one from the Crystallography Open Database"}, "ground_state": {"method": "r²SCAN+rVV10", "program": "dft", "energy_above_hull_meV_per_atom": 287, "magnetic_order": "none"}, "notes_on_the_results": {"notes": ["Of the 2.18 that the ions add to the mean permittivity, 0.33 comes from the vibration at 119 cm⁻¹ (kinetic energy 59% K, 20% F and 13% O), 0.30 from that at 129 cm⁻¹ (59% K, 18% O and 16% F) and 0.28 from that at 150 cm⁻¹ (62% K, 19% O and 13% F). The lowest vibration that adds 0.1 or more is at 112 cm⁻¹ (43% K, 30% O and 20% F), and adds 0.14. The polar vibrations' mean frequency, weighted by what each adds and taken over inverse squares, is 149 cm⁻¹. That leaves out those under 80 cm⁻¹, which together add only 0.09.", "The lowest optical vibration's kinetic energy is 38% O, 29% S and 22% K, and the highest one's 92% H.", "The structure's symmetry forbids piezoelectricity.", "The remaining notes are on the crystal's structure and ground state.", "Its volume ends 6% smaller than in the measured structure from which it began."], "on_the_method": {"known_error": "In our tests against measurements, in r²SCAN, electronic permittivities of main-group and closed-shell compounds were typically 4% too high (65 crystals), and static ones under 20 were 4% off (85, mostly measured at room temperature), but no tested crystal was molecular or hydrogen-bonded."}}, "run_times": {"this_property": ["r²SCAN+rVV10 finite-difference Γ-point phonons with their ground state (44 atoms, 24 k-points): 22 min on 16 vCPUs (Intel Xeon).", "r²SCAN DFPT permittivity and Born charges with their ground state (44 atoms, 24 k-points, further k-points of its own for the field's response): 40 s on 16 vCPUs (Intel Xeon).", "Together these used 6.2 vCPU-hours."]}}